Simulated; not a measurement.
{"formula": "CaI2", "space_group": "P-3m1", "property": "relaxed structure and ground state", "method": {"name": "LDA", "program": "dft", "in_general": "The crystal is relaxed with density functional theory in a plane-wave PAW code, using LDA, the local density approximation, with spin. DFT starts from a learned potential's guess (PET-MAD or PET-OMat) where that lies near the starting structure, and from the starting structure too where the guess goes far. A few collinear magnetic orders are tried wherever a moment survives, and the relaxation keeps the starting symmetry unless such an order lowers it. All this is at 0 K, for perfectly ordered crystals, without zero-point energy, spin–orbit coupling, a Hubbard U or long-range dispersion forces.", "caveats": ["Spin–orbit coupling, which is left out, may narrow this gap. In our tests on 207 iodides, pooled over methods from PBE and r²SCAN to hybrids and G₀W₀, it took 0.2 eV off the gap in the median, and up to 0.5.", "Its PAW files were made for PBE, and in tests two programs' LDA formation energies typically differed by 0.01 eV per atom, and by 0.02 in oxides."]}, "structure": {"cell": {"a": 4.35, "c": 6.761}, "sites": [["Ca", "1a", 0, 0, 0], ["I", "2d", "1/3", "2/3", 0.2595]], "relaxed_in": "LDA", "starting_structure": "a calculated one from the Materials Project", "before_relaxation": {"space_group": "P-3m1", "cell": {"a": 4.529, "c": 7.21}, "sites": [["Ca", "1a", 0, 0, 0], ["I", "2d", "1/3", "2/3", 0.2443]]}}, "values": {"volume_Å3_per_atom": 36.93, "density_g_per_cm3": 4.41, "formation_energy_eV_per_atom": -1.648, "band_gap_eV": 3.11, "least_direct_gap_eV": 4.0, "magnetic_order": "none"}, "measured": ["Measured at an unlisted temperature: a = 4.480 Å and c = 6.960 Å (Wyckoff, Crystal Structures, volume 1, 1963; COD 9009097). The relaxed volume is 8.4% smaller. Only the cell is compared, since that entry's coordinates are uncertain."], "notes_on_the_results": {"notes": ["Relaxed CaI₂: space group P-3m1, 3 atoms in the primitive cell, 36.93 Å³ per atom, 4.41 g/cm³", "Neighbours: Ca has 6 I at 3.06 Å [CaI₆ octahedron]. I has 3 Ca at 3.06 Å.", "The strongest bonds, judged by their lengths, form layers, and the shortest contact between those is I–I at 4.11 Å.", "Formation energy: −1.648 eV per atom, from fcc Ca (space group Fm-3m) and solid I₂ (space group Cmce).", "Magnetism: no moments survive from a start with parallel spins.", "Band gap (LDA): 3.11 eV, indirect, from Γ to M. The least direct gap is 4.00 eV, at a point near k = (0, 0.33, 0.17). Spin–orbit coupling, which is left out, may narrow this gap. In our tests on 207 iodides, pooled over methods from PBE and r²SCAN to hybrids and G₀W₀, it took 0.2 eV off the gap in the median, and up to 0.5. Here k is in the reciprocal axes of the conventional cell."]}, "run_times": {"this_calculation": ["LDA single point (3 atoms, 100 k-points, spin-polarised): 2 s on 4 vCPUs (AMD EPYC).", "LDA relaxation, 2 runs (3 atoms): 8 s (100 k-points, 10 steps) and 10 s (450 k-points, 6 steps) on 4 vCPUs (AMD EPYC).", "LDA single point with band energies, 2 runs (3 atoms, 108 k-points): 2 s (bands at 33 k-points) and 3 s (bands at 69 k-points) on 4 vCPUs.", "Together these used 1.7 vCPU-minutes."]}}